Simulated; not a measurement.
{"formula": "Ca2Pt4Al3Sn", "space_group": "P-4m2", "property": "plasma frequency and Fermi velocity", "method": {"name": "r²SCAN", "program": "The DFT code and BoltzTraP2 26.3.1", "known_error": "In our tests on 28 metals, its plasma frequencies missed the measured ones by 13% in the median and were mostly too high, most of all in the magnets Fe and FeSn, at 1.7 and 2.6 times the measured."}, "notes": ["BoltzTraP2 interpolated the bands from 660 irreducible k-points. The sums over the Fermi surface are at 300 K, without spin–orbit coupling. The plasma frequency is Drude's, unscreened. All electrons are taken to have one mean free path λ, which isn't calculated. Correlations that make electrons heavier are left out."], "values": {"plasma_frequency_eV": 4.64, "rms_fermi_velocity_1e5_m_per_s": 6.08, "resistivity_times_mean_free_path_1e-16_ohm_m2": 14.8, "lowest_plasma_frequency_eV": 3.26, "highest_plasma_frequency_eV": 5.19, "resistivity_times_mean_free_path_along_best_axis_1e-16_ohm_m2": 11.8, "resistivity_times_mean_free_path_along_worst_axis_1e-16_ohm_m2": 30.4}, "structure": {"cell": {"a": 4.367, "c": 10.244}, "sites": [["Ca", "2g", 0, 0.5, 0.2394], ["Pt", "1a", 0, 0, 0], ["Pt", "1b", 0.5, 0.5, 0], ["Pt", "2g", 0, 0.5, 0.6426], ["Al", "1c", 0.5, 0.5, 0.5], ["Al", "2g", 0, 0.5, 0.8806], ["Sn", "1d", 0, 0, 0.5]], "relaxed_in": "r²SCAN", "starting_structure": "a calculated one from the Alexandria database"}, "ground_state": {"method": "r²SCAN", "program": "dft", "energy_above_hull_meV_per_atom": 61, "magnetic_order": "none"}, "notes_on_the_results": {"notes": ["The plasma frequency is 5.19 eV in the ab plane and 3.26 along c, with a root mean square of 4.64. On their own k-mesh, these sums have 0.44 states per eV and atom at the Fermi level.", "The resistivity times λ is 11.8 × 10⁻¹⁶ Ω m² in the ab plane and 30.4 along c, with a harmonic mean of 14.8."]}, "run_times": {"this_property": ["r²SCAN single point with band energies (10 atoms, 256 k-points, bands at 50 k-points): 26 s on 4 vCPUs (AMD EPYC).", "r²SCAN single point with band energies, 6 runs (10 atoms, 256 k-points): from 12 s (bands at 115 k-points) to 31 s (bands at 660 k-points) on 16 vCPUs (AMD EPYC), summing to 2.4 min.", "BoltzTraP2, band interpolation and Boltzmann transport, 4 runs (10 atoms): from 6 s (8 bands, 50 irreducible k-points) to 9 s (10 bands, 660 irreducible k-points) on 4 vCPUs, summing to 31 s.", "Together these used 42 vCPU-minutes."]}}